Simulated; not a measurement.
{"formula": "Sr2ScO3F", "space_group": "P4/nmm", "property": "effective masses", "method": {"name": "r²SCAN without spin–orbit coupling or phonons, as the bare bands' conductivity masses, averaged over each edge's carriers at 300 K", "program": "The DFT code and BoltzTraP2 26.3.1", "known_error": "In our tests against HSE06 with spin–orbit coupling, r²SCAN's mean masses were 8% off for the electrons of 12 semiconductors and 13% off for the holes of nine, which were mostly too light."}, "notes": ["A carrier's mass is the harmonic mean over directions.", "The distance to the next band is the least at one k-point, among the states within 0.1 eV of the edge.", "Values are capped at 50 mₑ. A heavier mass is only rough, and the interpolation's noise can make it far too light.", "The remaining notes are on the crystal's structure and ground state.", "The gap in r²SCAN is typically 20 to 30% too narrow, by our tests."], "structure": {"origin_choice": 2, "cell": {"a": 4.044, "c": 12.876}, "sites": [["Sr", "2c", 0.25, 0.25, 0.104], ["Sr", "2c", 0.25, 0.25, 0.378], ["Sc", "2c", 0.25, 0.25, 0.7626], ["O", "2c", 0.25, 0.25, 0.9175], ["O", "4f", 0.75, 0.25, 0.2613], ["F", "2c", 0.25, 0.25, 0.5691]], "relaxed_in": "r²SCAN", "starting_structure": "a calculated one, made by putting other elements into a structure from the Materials Project or the Crystallography Open Database and relaxing it with the learned potential PET-OMat"}, "values": {"electron_mass_mₑ": 0.51, "electron_masses_by_direction_mₑ": {"in the ab plane": 0.47, "along c": 0.6}, "electron_density_of_states_mass_mₑ": 0.5, "effective_density_of_conduction_states_at_300_K_per_cm3": 8.9e+18, "conduction_bottom_at": "Γ", "distance_to_the_next_conduction_band_eV": 0.4, "hole_mass_mₑ": 1.8, "hole_masses_by_direction_mₑ": {"in the ab plane": 1.2, "along c": "over 50"}, "hole_density_of_states_mass_mₑ": 3.9, "effective_density_of_valence_states_at_300_K_per_cm3": 1.9e+20, "valence_top_at": "M", "distance_to_the_next_valence_band_eV": 0.0}, "ground_state": {"method": "r²SCAN", "program": "dft", "energy_above_hull_meV_per_atom": 18, "magnetic_order": "none"}, "notes_on_the_results": {"notes": ["Holes, whose edge lies at M: 1.19 mₑ in the ab plane and 22000 along c, with a harmonic mean of 1.79. Their density-of-states mass, with all bands and valleys, is 3.92 mₑ. Two bands meet at the edge."]}, "run_times": {"this_property": ["r²SCAN single point with band energies, 3 runs (14 atoms, 50 k-points): from 7 s (bands at 1 k-point) to 16 s (bands at 40 k-points) on 4 vCPUs (AMD EPYC), summing to 31 s.", "r²SCAN single point with band energies, 4 runs (14 atoms, 50 k-points): from 12 s (bands at 102 k-points) to 25 s (bands at 320 k-points) on 16 vCPUs (AMD EPYC), summing to 65 s.", "BoltzTraP2, band interpolation and Boltzmann transport (14 atoms, 6 bands, 226 irreducible k-points): 12 s on 4 vCPUs (AMD EPYC).", "Together these used 20 vCPU-minutes."]}}